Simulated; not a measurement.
{"material": "amorphous Be₀.₈Al₀.₂O₁.₁ on GaN", "family": "amorphous insulators on GaN and silicon carbide", "design": {"channel": "GaN", "host": "Be", "guest": "Al", "share": 0.2, "nitrogen": 0}, "what": "one periodic stack of amorphous Be₀.₈Al₀.₂O₁.₁ and GaN(0001), with two interfaces", "formula": "Al14Be56Ga120H18N120O86", "method": "Quenched from the melt with the learned potential PET-MAD, and partly relaxed in r²SCAN with the channel's inner planes held. The barriers use this stack's line-up, HSE06 edges for the channel, and dielectric-dependent PBE0 edges for the vibrating glass. The channel is two mirrored halves, whose backs are capped with hydrogen and face each other across a gap.", "check_against_measurements": {"summary": "Barriers for holes were compared with 18 photoemission values from three groups, mostly of simple oxides on GaN. A change of insulator within one group's values was 0.63 eV off, against 1.03 eV for predicting no change, but among the metal oxides alone it was hardly better than predicting no change. Barriers for electrons failed the same check (1.6 eV off, no better than no change), and oxynitrides, the interface's own dipole and the other properties are unchecked.", "properties": {"barrier for holes": {"bar": "missed, with an error in a change of 0.63 eV, where 0.5 was allowed and predicting no change gives 1.03", "least_change_taken_as_resolved": "0.65 eV"}}, "failed": {"barrier for electrons": "an error in a change of 1.63 eV, against a bar of 0.50 and 1.60 for predicting no change"}}, "known_limit": "Against 12 measured cases on GaN and SiC, ten of this method's conduction edges were within about 0.8 eV, as often high as low. MgO's was about 3 eV too low, and that of an oxide of Al and Ti 1.5 eV too high. So a change in the barrier for electrons between insulators was no better than predicting none.", "caveats": ["By our own rule, a cell is partly crystallised if its cations' strongest Bragg peak is over half a perfect crystal's. Glassy ones have 0.15 to 0.4 of it, and some lie between.", "The hybrid's gaps of these glasses can miss those of real films by about 2 eV either way. Silica's is 9.9 eV against a measured 8.9 (Afanas'ev and Stesmans, 2000), and MgO's barriers on GaN are 2.3 eV for holes and 0.1 for electrons, against a measured 1.2 and 2.8 (Supardan and colleagues, 2019)."], "quench_ps": 13.8, "partly_crystallised": false, "strongest_bragg_peak_of_the_cations": 0.168, "barriers_ev": {"electrons": 2.383, "holes": 2.463}, "r2scan_gap_at_one_k_point_ev": 2.409, "largest_force_left_ev_angstrom": 0.049, "structure_from_learned_potential": {"lattice_angstrom": [[9.567, 5.524, 0.0], [-9.567, 5.524, 0.0], [0.0, 0.0, 44.397]], "sites_fractional": [["Ga", 0.9859, 0.4931, 0.6338], ["Ga", 0.1576, 0.8326, 0.6334], ["Ga", 0.999, 0.0057, 0.6324], ["Ga", 0.169, 0.3402, 0.6327], ["Ga", 0.3326, 0.6728, 0.6304], ["Ga", 0.3303, 0.17, 0.6314], ["Ga", 0.4941, 0.5035, 0.6291], ["Ga", 0.6636, 0.8369, 0.6323], ["Ga", 0.4953, 0.0022, 0.631], ["Ga", 0.6563, 0.3285, 0.6317], ["Ga", 0.8206, 0.6561, 0.6318], ["Ga", 0.8353, 0.1707, 0.6323], ["N", 0.1569, 0.6635, 0.6192], ["N", 0.327, 0.0002, 0.6179], ["N", 0.1643, 0.1699, 0.6168], ["N", 0.3278, 0.5053, 0.6162], ["N", 0.499, 0.8381, 0.6165], ["N", 0.4954, 0.3354, 0.6166], ["N", 0.6643, 0.6724, 0.6168], ["N", 0.8314, 0.0018, 0.6179], ["N", 0.6655, 0.1656, 0.6179], ["N", 0.8254, 0.4943, 0.6165], ["N", 0.9906, 0.8312, 0.6198], ["N", 0.0015, 0.3367, 0.6179], ["Ga", 0.1646, 0.6656, 0.5744], ["Ga", 0.3323, 1.0, 0.5737], ["Ga", 0.1664, 0.1673, 0.5735], ["Ga", 0.3319, 0.5003, 0.5728], ["Ga", 0.5005, 0.834, 0.5731], ["Ga", 0.4996, 0.3333, 0.573], ["Ga", 0.6671, 0.6681, 0.5732], ["Ga", 0.8331, 0.0002, 0.5739], ["Ga", 0.667, 0.1666, 0.5737], ["Ga", 0.8328, 0.4991, 0.5733], ["Ga", 0.9987, 0.8332, 0.5744], ["Ga", 0.0008, 0.3343, 0.574], ["N", 0.0, 0.5, 0.5591], ["N", 0.1667, 0.8333, 0.5591], ["N", 0.0, 0.0, 0.5591], ["N", 0.1667, 0.3333, 0.5591], ["N", 0.3333, 0.6667, 0.5591], ["N", 0.3333, 0.1667, 0.5591], ["N", 0.5, 0.5, 0.5591], ["N", 0.6667, 0.8333, 0.5591], ["N", 0.5, 0.0, 0.5591], ["N", 0.6667, 0.3333, 0.5591], ["N", 0.8333, 0.6667, 0.5591], ["N", 0.8333, 0.1667, 0.5591], ["Ga", 0.0, 0.5, 0.515], ["Ga", 0.1667, 0.8333, 0.515], ["Ga", 0.0, 0.0, 0.515], ["Ga", 0.1667, 0.3333, 0.515], ["Ga", 0.3333, 0.6667, 0.515], ["Ga", 0.3333, 0.1667, 0.515], ["Ga", 0.5, 0.5, 0.515], ["Ga", 0.6667, 0.8333, 0.515], ["Ga", 0.5, 0.0, 0.515], ["Ga", 0.6667, 0.3333, 0.515], ["Ga", 0.8333, 0.6667, 0.515], ["Ga", 0.8333, 0.1667, 0.515], ["N", 0.1667, 0.6667, 0.5006], ["N", 0.3333, 1.0, 0.5006], ["N", 0.1667, 0.1667, 0.5006], ["N", 0.3333, 0.5, 0.5006], ["N", 0.5, 0.8333, 0.5006], ["N", 0.5, 0.3333, 0.5006], ["N", 0.6667, 0.6667, 0.5006], ["N", 0.8333, 1.0, 0.5006], ["N", 0.6667, 0.1667, 0.5006], ["N", 0.8333, 0.5, 0.5006], ["N", 0.0, 0.8333, 0.5006], ["N", 1.0, 0.3333, 0.5006], ["Ga", 0.1667, 0.6667, 0.4565], ["Ga", 0.3333, 1.0, 0.4565], ["Ga", 0.1667, 0.1667, 0.4565], ["Ga", 0.3333, 0.5, 0.4565], ["Ga", 0.5, 0.8333, 0.4565], ["Ga", 0.5, 0.3333, 0.4565], ["Ga", 0.6667, 0.6667, 0.4565], ["Ga", 0.8333, 1.0, 0.4565], ["Ga", 0.6667, 0.1667, 0.4565], ["Ga", 0.8333, 0.5, 0.4565], ["Ga", 0.0, 0.8333, 0.4565], ["Ga", 1.0, 0.3333, 0.4565], ["N", 0.0, 0.5, 0.4421], ["N", 0.1667, 0.8333, 0.4421], ["N", 0.0, 0.0, 0.4421], ["N", 0.1667, 0.3333, 0.4421], ["N", 0.3333, 0.6667, 0.4421], ["N", 0.3333, 0.1667, 0.4421], ["N", 0.5, 0.5, 0.4421], ["N", 0.6667, 0.8333, 0.4421], ["N", 0.5, 0.0, 0.4421], ["N", 0.6667, 0.3333, 0.4421], ["N", 0.8333, 0.6667, 0.4421], ["N", 0.8333, 0.1667, 0.4421], ["Ga", 0.0, 0.5, 0.398], ["Ga", 0.1667, 0.8333, 0.398], ["Ga", 0.0, 0.0, 0.398], ["Ga", 0.1667, 0.3333, 0.398], ["Ga", 0.3333, 0.6667, 0.398], ["Ga", 0.3333, 0.1667, 0.398], ["Ga", 0.5, 0.5, 0.398], ["Ga", 0.6667, 0.8333, 0.398], ["Ga", 0.5, 0.0, 0.398], ["Ga", 0.6667, 0.3333, 0.398], ["Ga", 0.8333, 0.6667, 0.398], ["Ga", 0.8333, 0.1667, 0.398], ["N", 0.1667, 0.6667, 0.3836], ["N", 0.3333, 1.0, 0.3836], ["N", 0.1667, 0.1667, 0.3836], ["N", 0.3333, 0.5, 0.3836], ["N", 0.5, 0.8333, 0.3836], ["N", 0.5, 0.3333, 0.3836], ["N", 0.6667, 0.6667, 0.3836], ["N", 0.8333, 1.0, 0.3836], ["N", 0.6667, 0.1667, 0.3836], ["N", 0.8333, 0.5, 0.3836], ["N", 0.0, 0.8333, 0.3836], ["N", 1.0, 0.3333, 0.3836], ["H", 0.3333, 1.0, 0.3606], ["H", 0.1667, 0.1667, 0.3606], ["H", 0.3333, 0.5, 0.3606], ["H", 0.5, 0.8333, 0.3606], ["H", 0.6667, 0.6667, 0.3606], ["H", 0.6667, 0.1667, 0.3606], ["H", 0.8333, 0.5, 0.3606], ["H", 0.0, 0.8333, 0.3606], ["H", 1.0, 0.3333, 0.3606], ["Ga", 0.0063, 0.4949, 0.002], ["Ga", 0.1628, 0.8242, 0.9989], ["Ga", 0.9952, 0.9892, 0.9977], ["Ga", 0.1705, 0.3359, 0.9997], ["Ga", 0.343, 0.6768, 0.9986], ["Ga", 0.3377, 0.1625, 0.9988], ["Ga", 0.5016, 0.4999, 0.0018], ["Ga", 0.6717, 0.8385, 0.0011], ["Ga", 0.5054, 0.0042, 0.9993], ["Ga", 0.6793, 0.354, 0.0009], ["Ga", 0.8269, 0.6495, 0.0006], ["Ga", 0.8416, 0.1665, 0.0009], ["N", 0.1725, 0.6656, 0.014], ["N", 0.3315, 0.993, 0.0134], ["N", 0.1675, 0.1624, 0.0113], ["N", 0.3367, 0.5053, 0.0141], ["N", 0.5069, 0.8403, 0.0154], ["N", 0.5012, 0.3308, 0.0148], ["N", 0.6689, 0.6683, 0.0143], ["N", 0.8396, 0.0003, 0.0155], ["N", 0.6739, 0.1764, 0.0121], ["N", 0.8483, 0.5009, 0.0181], ["N", 0.9961, 0.824, 0.0137], ["N", 0.0065, 0.3318, 0.0163], ["Ga", 0.1677, 0.6669, 0.0581], ["Ga", 0.333, 0.9985, 0.0578], ["Ga", 0.1663, 0.1657, 0.0571], ["Ga", 0.3333, 0.5013, 0.0582], ["Ga", 0.5006, 0.8341, 0.0586], ["Ga", 0.4998, 0.3324, 0.0586], ["Ga", 0.6673, 0.6675, 0.0585], ["Ga", 0.8346, 1.0, 0.0587], ["Ga", 0.6679, 0.1682, 0.0576], ["Ga", 0.8353, 0.5002, 0.0603], ["Ga", 0.9996, 0.8321, 0.0578], ["Ga", 0.0009, 0.3333, 0.0592], ["N", 0.0, 0.5, 0.0729], ["N", 0.1667, 0.8333, 0.0729], ["N", 0.0, 0.0, 0.0729], ["N", 0.1667, 0.3333, 0.0729], ["N", 0.3333, 0.6667, 0.0729], ["N", 0.3333, 0.1667, 0.0729], ["N", 0.5, 0.5, 0.0729], ["N", 0.6667, 0.8333, 0.0729], ["N", 0.5, 0.0, 0.0729], ["N", 0.6667, 0.3333, 0.0729], ["N", 0.8333, 0.6667, 0.0729], ["N", 0.8333, 0.1667, 0.0729], ["Ga", 0.0, 0.5, 0.117], ["Ga", 0.1667, 0.8333, 0.117], ["Ga", 0.0, 0.0, 0.117], ["Ga", 0.1667, 0.3333, 0.117], ["Ga", 0.3333, 0.6667, 0.117], ["Ga", 0.3333, 0.1667, 0.117], ["Ga", 0.5, 0.5, 0.117], ["Ga", 0.6667, 0.8333, 0.117], ["Ga", 0.5, 0.0, 0.117], ["Ga", 0.6667, 0.3333, 0.117], ["Ga", 0.8333, 0.6667, 0.117], ["Ga", 0.8333, 0.1667, 0.117], ["N", 0.1667, 0.6667, 0.1314], ["N", 0.3333, 1.0, 0.1314], ["N", 0.1667, 0.1667, 0.1314], ["N", 0.3333, 0.5, 0.1314], ["N", 0.5, 0.8333, 0.1314], ["N", 0.5, 0.3333, 0.1314], ["N", 0.6667, 0.6667, 0.1314], ["N", 0.8333, 1.0, 0.1314], ["N", 0.6667, 0.1667, 0.1314], ["N", 0.8333, 0.5, 0.1314], ["N", 0.0, 0.8333, 0.1314], ["N", 1.0, 0.3333, 0.1314], ["Ga", 0.1667, 0.6667, 0.1755], ["Ga", 0.3333, 1.0, 0.1755], ["Ga", 0.1667, 0.1667, 0.1755], ["Ga", 0.3333, 0.5, 0.1755], ["Ga", 0.5, 0.8333, 0.1755], ["Ga", 0.5, 0.3333, 0.1755], ["Ga", 0.6667, 0.6667, 0.1755], ["Ga", 0.8333, 1.0, 0.1755], ["Ga", 0.6667, 0.1667, 0.1755], ["Ga", 0.8333, 0.5, 0.1755], ["Ga", 0.0, 0.8333, 0.1755], ["Ga", 1.0, 0.3333, 0.1755], ["N", 0.0, 0.5, 0.1899], ["N", 0.1667, 0.8333, 0.1899], ["N", 0.0, 0.0, 0.1899], ["N", 0.1667, 0.3333, 0.1899], ["N", 0.3333, 0.6667, 0.1899], ["N", 0.3333, 0.1667, 0.1899], ["N", 0.5, 0.5, 0.1899], ["N", 0.6667, 0.8333, 0.1899], ["N", 0.5, 0.0, 0.1899], ["N", 0.6667, 0.3333, 0.1899], ["N", 0.8333, 0.6667, 0.1899], ["N", 0.8333, 0.1667, 0.1899], ["Ga", 0.0, 0.5, 0.234], ["Ga", 0.1667, 0.8333, 0.234], ["Ga", 0.0, 0.0, 0.234], ["Ga", 0.1667, 0.3333, 0.234], ["Ga", 0.3333, 0.6667, 0.234], ["Ga", 0.3333, 0.1667, 0.234], ["Ga", 0.5, 0.5, 0.234], ["Ga", 0.6667, 0.8333, 0.234], ["Ga", 0.5, 0.0, 0.234], ["Ga", 0.6667, 0.3333, 0.234], ["Ga", 0.8333, 0.6667, 0.234], ["Ga", 0.8333, 0.1667, 0.234], ["N", 0.1667, 0.6667, 0.2484], ["N", 0.3333, 1.0, 0.2484], ["N", 0.1667, 0.1667, 0.2484], ["N", 0.3333, 0.5, 0.2484], ["N", 0.5, 0.8333, 0.2484], ["N", 0.5, 0.3333, 0.2484], ["N", 0.6667, 0.6667, 0.2484], ["N", 0.8333, 1.0, 0.2484], ["N", 0.6667, 0.1667, 0.2484], ["N", 0.8333, 0.5, 0.2484], ["N", 0.0, 0.8333, 0.2484], ["N", 1.0, 0.3333, 0.2484], ["H", 0.3333, 1.0, 0.2714], ["H", 0.1667, 0.1667, 0.2714], ["H", 0.3333, 0.5, 0.2714], ["H", 0.5, 0.8333, 0.2714], ["H", 0.6667, 0.6667, 0.2714], ["H", 0.6667, 0.1667, 0.2714], ["H", 0.8333, 0.5, 0.2714], ["H", 0.0, 0.8333, 0.2714], ["H", 1.0, 0.3333, 0.2714], ["O", 0.547, 0.0647, 0.8084], ["O", 0.2915, 0.3261, 0.8059], ["Be", 0.1753, 0.191, 0.6774], ["O", 0.0573, 0.135, 0.8684], ["O", 0.4384, 0.1257, 0.908], ["Be", 0.2999, 0.6978, 0.7981], ["Be", 0.9684, 0.0218, 0.7825], ["Al", 0.3375, 0.4178, 0.9382], ["Be", 0.4914, 0.9092, 0.8239], ["O", 0.944, 0.8398, 0.8737], ["Be", 0.5453, 0.8797, 0.9486], ["Be", 0.1905, 0.8199, 0.8361], ["Be", 0.7275, 0.3042, 0.7354], ["Al", 0.2151, 0.1495, 0.7945], ["Be", 0.6352, 0.6009, 0.6825], ["O", 0.3287, 0.09, 0.7827], ["O", 0.24, 0.5573, 0.8144], ["Be", 0.809, 0.8817, 0.9407], ["O", 0.2324, 0.9642, 0.8581], ["O", 0.6539, 0.6729, 0.7134], ["Al", 0.5764, 0.7049, 0.9048], ["O", 0.4786, 0.9896, 0.6742], ["Be", 0.3304, 0.5635, 0.843], ["O", 0.2458, 0.4143, 0.8677], ["Be", 0.525, 0.8726, 0.6834], ["O", 0.1682, 0.4276, 0.7597], ["Be", 0.5768, 0.0172, 0.7394], ["Al", 0.069, 0.6225, 0.9372], ["O", 0.8139, 0.1627, 0.8679], ["O", 0.1994, 0.6108, 0.9133], ["Al", 0.6239, 0.7288, 0.8326], ["O", 0.9417, 0.8628, 0.7718], ["O", 0.4682, 0.5696, 0.8313], ["O", 0.9166, 0.3069, 0.728], ["Be", 0.0247, 0.8594, 0.8014], ["O", 0.6647, 0.1513, 0.7183], ["Be", 0.3818, 0.8151, 0.7414], ["Be", 0.2972, 0.1421, 0.925], ["Be", 0.9211, 0.1204, 0.8847], ["Be", 0.5194, 0.7197, 0.7763], ["O", 0.5184, 0.826, 0.9132], ["Be", 0.117, 0.2815, 0.8537], ["O", 0.3128, 0.1882, 0.6723], ["Be", 0.2883, 0.9741, 0.8927], ["Be", 0.8018, 0.1366, 0.7323], ["O", 0.3624, 0.7339, 0.6708], ["Be", 0.4609, 0.8608, 0.8829], ["Be", 0.3176, 0.5446, 0.7503], ["Al", 0.566, 0.2898, 0.8924], ["O", 0.8508, 0.0213, 0.8015], ["Be", 0.8131, 0.8369, 0.8906], ["O", 0.6348, 0.2798, 0.8506], ["Al", 0.7103, 0.5329, 0.7985], ["O", 0.3692, 0.7052, 0.7661], ["Be", 0.0234, 0.3403, 0.9476], ["O", 0.7398, 0.7002, 0.8094], ["O", 0.6986, 0.0563, 0.7633], ["O", 0.7288, 0.5036, 0.9705], ["O", 0.3623, 0.1431, 0.9583], ["O", 0.679, 0.8114, 0.761], ["O", 0.9176, 0.4467, 0.6736], ["O", 0.489, 0.5397, 0.6687], ["Al", 0.5609, 0.5302, 0.7386], ["O", 0.0232, 0.0614, 0.6732], ["O", 0.9639, 0.9253, 0.9573], ["O", 0.8312, 0.489, 0.8138], ["O", 0.1727, 0.8358, 0.6746], ["O", 0.4434, 0.3149, 0.8667], ["O", 0.6708, 0.7739, 0.8699], ["O", 0.3257, 0.8397, 0.8133], ["Be", 0.9033, 0.0777, 0.6879], ["Be", 0.0222, 0.848, 0.7439], ["O", 0.9799, 0.4805, 0.777], ["Be", 0.0247, 0.4104, 0.7518], ["Be", 0.3993, 0.9942, 0.7923], ["O", 0.7038, 0.2952, 0.7697], ["O", 0.4252, 0.9637, 0.7559], ["Be", 0.7094, 0.9434, 0.7838], ["O", 0.9388, 0.6153, 0.9141], ["Al", 0.09, 0.9965, 0.8596], ["O", 0.0869, 0.0029, 0.8179], ["O", 0.3825, 0.7416, 0.9594], ["O", 0.1833, 0.3749, 0.958], ["O", 0.9103, 0.1872, 0.9627], ["Be", 0.1274, 0.7983, 0.7104], ["O", 0.1179, 0.7861, 0.957], ["Be", 0.3464, 0.7523, 0.9257], ["O", 0.6573, 0.8633, 0.6739], ["Be", 0.0804, 0.8996, 0.9413], ["O", 0.9742, 0.7107, 0.7268], ["O", 0.1761, 0.9887, 0.915], ["O", 0.4114, 0.5497, 0.9098], ["O", 0.2979, 0.2775, 0.9143], ["O", 0.4446, 0.1571, 0.7157], ["Be", 0.6741, 0.1557, 0.786], ["O", 0.2612, 0.7626, 0.7165], ["O", 0.4436, 0.394, 0.7149], ["O", 0.3246, 0.8545, 0.8995], ["O", 0.7579, 0.441, 0.7192], ["Al", 0.9599, 0.6879, 0.8773], ["O", 0.7554, 0.5807, 0.6699], ["O", 0.9652, 0.2675, 0.9122], ["O", 0.8318, 0.0188, 0.7185], ["O", 0.5231, 0.0141, 0.9571], ["Be", 0.7705, 0.4306, 0.8461], ["O", 0.009, 0.4742, 0.96], ["Be", 0.5201, 0.3193, 0.8386], ["O", 0.7976, 0.2268, 0.8118], ["O", 0.5491, 0.4022, 0.8095], ["O", 0.5308, 0.8694, 0.7204], ["Be", 0.3144, 0.8489, 0.6827], ["Be", 0.7686, 0.4474, 0.6841], ["O", 0.6838, 0.8818, 0.9607], ["Be", 0.8965, 0.128, 0.9316], ["Be", 0.7842, 0.4837, 0.905], ["Al", 0.1726, 0.3875, 0.7975], ["Al", 0.3349, 0.0526, 0.7436], ["Be", 0.99, 0.5914, 0.8], ["Be", 0.622, 0.4892, 0.9462], ["Be", 0.836, 0.583, 0.7337], ["Be", 0.4293, 0.2651, 0.6972], ["Be", 0.7756, 0.7538, 0.7746], ["Be", 0.9115, 0.322, 0.6918], ["O", 0.3491, 0.6796, 0.8677], ["O", 0.8728, 0.1876, 0.6733], ["Be", 0.3028, 0.6586, 0.7012], ["Be", 0.3605, 0.4576, 0.6925], ["O", 0.5721, 0.828, 0.8076], ["O", 0.3362, 0.5573, 0.7153], ["O", 0.6231, 0.2955, 0.6728], ["O", 0.7314, 0.5885, 0.7601], ["Be", 0.2885, 0.5497, 0.8912], ["Be", 0.4414, 0.4583, 0.8057], ["Be", 0.8394, 0.2644, 0.895], ["O", 0.1678, 0.9391, 0.7314], ["O", 0.2063, 0.3455, 0.6745], ["Be", 0.5586, 0.1496, 0.6935], ["O", 0.7387, 0.7439, 0.9207], ["Be", 0.228, 0.7082, 0.8818], ["Be", 0.8992, 0.1678, 0.8151], ["O", 0.746, 0.3216, 0.9029], ["O", 0.0461, 0.2815, 0.8238], ["O", 0.4665, 0.5491, 0.7697], ["O", 0.5429, 0.9622, 0.8569], ["Be", 0.8318, 0.3677, 0.7913], ["Al", 0.6682, 0.1347, 0.8438], ["Be", 0.3391, 0.3477, 0.8825], ["O", 0.8571, 0.0008, 0.9106], ["Be", 0.4525, 0.0876, 0.942], ["O", 0.6261, 0.4458, 0.9144], ["O", 0.487, 0.4795, 0.9604], ["O", 0.8014, 0.5392, 0.8685], ["Al", 0.6831, 0.8459, 0.7181], ["O", 0.1105, 0.6983, 0.8613], ["O", 0.0614, 0.7484, 0.8079], ["O", 0.0946, 0.144, 0.7694]]}, "structure_after_r2scan": {"lattice_angstrom": [[9.567, 5.524, 0.0], [-9.567, 5.524, 0.0], [0.0, 0.0, 44.397]], "sites_fractional": [["Ga", 0.9864, 0.493, 0.6339], ["Ga", 0.1579, 0.8325, 0.6332], ["Ga", 0.9985, 0.0049, 0.6324], ["Ga", 0.1689, 0.3405, 0.6326], ["Ga", 0.3321, 0.6725, 0.6302], ["Ga", 0.3303, 0.1698, 0.6317], ["Ga", 0.4941, 0.5026, 0.6293], ["Ga", 0.6636, 0.8364, 0.6323], ["Ga", 0.4959, 0.0022, 0.6309], ["Ga", 0.6571, 0.3276, 0.6314], ["Ga", 0.821, 0.6556, 0.6319], ["Ga", 0.8353, 0.1702, 0.6323], ["N", 0.1572, 0.6636, 0.6191], ["N", 0.3275, 0.0004, 0.618], ["N", 0.1644, 0.1699, 0.617], ["N", 0.3285, 0.5054, 0.6163], ["N", 0.499, 0.8378, 0.6165], ["N", 0.4954, 0.3347, 0.6167], ["N", 0.6641, 0.6714, 0.6169], ["N", 0.8314, 0.0015, 0.6179], ["N", 0.6656, 0.1647, 0.6176], ["N", 0.8258, 0.4941, 0.6165], ["N", 0.9907, 0.8311, 0.6197], ["N", 0.0012, 0.3365, 0.6179], ["Ga", 0.1643, 0.6655, 0.5743], ["Ga", 0.3324, 0.0001, 0.5737], ["Ga", 0.1665, 0.1675, 0.5735], ["Ga", 0.332, 0.5002, 0.5729], ["Ga", 0.5006, 0.8341, 0.5731], ["Ga", 0.4996, 0.3332, 0.5732], ["Ga", 0.667, 0.6681, 0.5733], ["Ga", 0.8331, 0.0002, 0.5739], ["Ga", 0.667, 0.1664, 0.5736], ["Ga", 0.8329, 0.4992, 0.5733], ["Ga", 0.9985, 0.8331, 0.5744], ["Ga", 0.0008, 0.3344, 0.574], ["N", 0.0, 0.5, 0.5591], ["N", 0.1667, 0.8333, 0.5591], ["N", 0.0, 0.0, 0.5591], ["N", 0.1667, 0.3333, 0.5591], ["N", 0.3333, 0.6667, 0.5591], ["N", 0.3333, 0.1667, 0.5591], ["N", 0.5, 0.5, 0.5591], ["N", 0.6667, 0.8333, 0.5591], ["N", 0.5, 0.0, 0.5591], ["N", 0.6667, 0.3333, 0.5591], ["N", 0.8333, 0.6667, 0.5591], ["N", 0.8333, 0.1667, 0.5591], ["Ga", 0.0, 0.5, 0.515], ["Ga", 0.1667, 0.8333, 0.515], ["Ga", 0.0, 0.0, 0.515], ["Ga", 0.1667, 0.3333, 0.515], ["Ga", 0.3333, 0.6667, 0.515], ["Ga", 0.3333, 0.1667, 0.515], ["Ga", 0.5, 0.5, 0.515], ["Ga", 0.6667, 0.8333, 0.515], ["Ga", 0.5, 0.0, 0.515], ["Ga", 0.6667, 0.3333, 0.515], ["Ga", 0.8333, 0.6667, 0.515], ["Ga", 0.8333, 0.1667, 0.515], ["N", 0.1667, 0.6667, 0.5006], ["N", 0.3333, 1.0, 0.5006], ["N", 0.1667, 0.1667, 0.5006], ["N", 0.3333, 0.5, 0.5006], ["N", 0.5, 0.8333, 0.5006], ["N", 0.5, 0.3333, 0.5006], ["N", 0.6667, 0.6667, 0.5006], ["N", 0.8333, 1.0, 0.5006], ["N", 0.6667, 0.1667, 0.5006], ["N", 0.8333, 0.5, 0.5006], ["N", 0.0, 0.8333, 0.5006], ["N", 1.0, 0.3333, 0.5006], ["Ga", 0.1667, 0.6667, 0.4565], ["Ga", 0.3333, 1.0, 0.4565], ["Ga", 0.1667, 0.1667, 0.4565], ["Ga", 0.3333, 0.5, 0.4565], ["Ga", 0.5, 0.8333, 0.4565], ["Ga", 0.5, 0.3333, 0.4565], ["Ga", 0.6667, 0.6667, 0.4565], ["Ga", 0.8333, 1.0, 0.4565], ["Ga", 0.6667, 0.1667, 0.4565], ["Ga", 0.8333, 0.5, 0.4565], ["Ga", 0.0, 0.8333, 0.4565], ["Ga", 1.0, 0.3333, 0.4565], ["N", 0.0, 0.5, 0.4421], ["N", 0.1667, 0.8333, 0.4421], ["N", 0.0, 0.0, 0.4421], ["N", 0.1667, 0.3333, 0.4421], ["N", 0.3333, 0.6667, 0.4421], ["N", 0.3333, 0.1667, 0.4421], ["N", 0.5, 0.5, 0.4421], ["N", 0.6667, 0.8333, 0.4421], ["N", 0.5, 0.0, 0.4421], ["N", 0.6667, 0.3333, 0.4421], ["N", 0.8333, 0.6667, 0.4421], ["N", 0.8333, 0.1667, 0.4421], ["Ga", 0.0, 0.5, 0.398], ["Ga", 0.1667, 0.8333, 0.398], ["Ga", 0.0, 0.0, 0.398], ["Ga", 0.1667, 0.3333, 0.398], ["Ga", 0.3333, 0.6667, 0.398], ["Ga", 0.3333, 0.1667, 0.398], ["Ga", 0.5, 0.5, 0.398], ["Ga", 0.6667, 0.8333, 0.398], ["Ga", 0.5, 0.0, 0.398], ["Ga", 0.6667, 0.3333, 0.398], ["Ga", 0.8333, 0.6667, 0.398], ["Ga", 0.8333, 0.1667, 0.398], ["N", 0.1667, 0.6667, 0.3836], ["N", 0.3333, 1.0, 0.3836], ["N", 0.1667, 0.1667, 0.3836], ["N", 0.3333, 0.5, 0.3836], ["N", 0.5, 0.8333, 0.3836], ["N", 0.5, 0.3333, 0.3836], ["N", 0.6667, 0.6667, 0.3836], ["N", 0.8333, 1.0, 0.3836], ["N", 0.6667, 0.1667, 0.3836], ["N", 0.8333, 0.5, 0.3836], ["N", 0.0, 0.8333, 0.3836], ["N", 1.0, 0.3333, 0.3836], ["H", 0.3333, 1.0, 0.3606], ["H", 0.1667, 0.1667, 0.3606], ["H", 0.3333, 0.5, 0.3606], ["H", 0.5, 0.8333, 0.3606], ["H", 0.6667, 0.6667, 0.3606], ["H", 0.6667, 0.1667, 0.3606], ["H", 0.8333, 0.5, 0.3606], ["H", 0.0, 0.8333, 0.3606], ["H", 1.0, 0.3333, 0.3606], ["Ga", 0.0052, 0.4935, 0.0018], ["Ga", 0.1617, 0.8225, 0.9989], ["Ga", 0.9938, 0.9878, 0.9977], ["Ga", 0.1699, 0.3348, 0.9997], ["Ga", 0.3421, 0.6758, 0.9988], ["Ga", 0.3379, 0.1618, 0.999], ["Ga", 0.5006, 0.4985, 0.0018], ["Ga", 0.6707, 0.8374, 0.0012], ["Ga", 0.5049, 0.0035, 0.9992], ["Ga", 0.6787, 0.3535, 0.0007], ["Ga", 0.8265, 0.6493, 0.0004], ["Ga", 0.841, 0.1654, 0.001], ["N", 0.1713, 0.6641, 0.014], ["N", 0.3312, 0.992, 0.0134], ["N", 0.1671, 0.1615, 0.0112], ["N", 0.3361, 0.5043, 0.0141], ["N", 0.5062, 0.8397, 0.0154], ["N", 0.501, 0.3303, 0.0149], ["N", 0.6682, 0.6672, 0.0142], ["N", 0.8387, 0.9991, 0.0155], ["N", 0.6736, 0.1757, 0.012], ["N", 0.8477, 0.5005, 0.0179], ["N", 0.9961, 0.8234, 0.0138], ["N", 0.006, 0.3308, 0.0162], ["Ga", 0.1675, 0.6667, 0.0581], ["Ga", 0.3328, 0.9983, 0.0578], ["Ga", 0.1662, 0.1655, 0.057], ["Ga", 0.3332, 0.5011, 0.0582], ["Ga", 0.5005, 0.8341, 0.0586], ["Ga", 0.4998, 0.3324, 0.0587], ["Ga", 0.6673, 0.6674, 0.0584], ["Ga", 0.8346, 0.9999, 0.0587], ["Ga", 0.6678, 0.1683, 0.0575], ["Ga", 0.8353, 0.5003, 0.0602], ["Ga", 0.9994, 0.8319, 0.0578], ["Ga", 0.0009, 0.3334, 0.0591], ["N", 0.0, 0.5, 0.0729], ["N", 0.1667, 0.8333, 0.0729], ["N", 0.0, 0.0, 0.0729], ["N", 0.1667, 0.3333, 0.0729], ["N", 0.3333, 0.6667, 0.0729], ["N", 0.3333, 0.1667, 0.0729], ["N", 0.5, 0.5, 0.0729], ["N", 0.6667, 0.8333, 0.0729], ["N", 0.5, 0.0, 0.0729], ["N", 0.6667, 0.3333, 0.0729], ["N", 0.8333, 0.6667, 0.0729], ["N", 0.8333, 0.1667, 0.0729], ["Ga", 0.0, 0.5, 0.117], ["Ga", 0.1667, 0.8333, 0.117], ["Ga", 0.0, 0.0, 0.117], ["Ga", 0.1667, 0.3333, 0.117], ["Ga", 0.3333, 0.6667, 0.117], ["Ga", 0.3333, 0.1667, 0.117], ["Ga", 0.5, 0.5, 0.117], ["Ga", 0.6667, 0.8333, 0.117], ["Ga", 0.5, 0.0, 0.117], ["Ga", 0.6667, 0.3333, 0.117], ["Ga", 0.8333, 0.6667, 0.117], ["Ga", 0.8333, 0.1667, 0.117], ["N", 0.1667, 0.6667, 0.1314], ["N", 0.3333, 1.0, 0.1314], ["N", 0.1667, 0.1667, 0.1314], ["N", 0.3333, 0.5, 0.1314], ["N", 0.5, 0.8333, 0.1314], ["N", 0.5, 0.3333, 0.1314], ["N", 0.6667, 0.6667, 0.1314], ["N", 0.8333, 1.0, 0.1314], ["N", 0.6667, 0.1667, 0.1314], ["N", 0.8333, 0.5, 0.1314], ["N", 0.0, 0.8333, 0.1314], ["N", 1.0, 0.3333, 0.1314], ["Ga", 0.1667, 0.6667, 0.1755], ["Ga", 0.3333, 1.0, 0.1755], ["Ga", 0.1667, 0.1667, 0.1755], ["Ga", 0.3333, 0.5, 0.1755], ["Ga", 0.5, 0.8333, 0.1755], ["Ga", 0.5, 0.3333, 0.1755], ["Ga", 0.6667, 0.6667, 0.1755], ["Ga", 0.8333, 1.0, 0.1755], ["Ga", 0.6667, 0.1667, 0.1755], ["Ga", 0.8333, 0.5, 0.1755], ["Ga", 0.0, 0.8333, 0.1755], ["Ga", 1.0, 0.3333, 0.1755], ["N", 0.0, 0.5, 0.1899], ["N", 0.1667, 0.8333, 0.1899], ["N", 0.0, 0.0, 0.1899], ["N", 0.1667, 0.3333, 0.1899], ["N", 0.3333, 0.6667, 0.1899], ["N", 0.3333, 0.1667, 0.1899], ["N", 0.5, 0.5, 0.1899], ["N", 0.6667, 0.8333, 0.1899], ["N", 0.5, 0.0, 0.1899], ["N", 0.6667, 0.3333, 0.1899], ["N", 0.8333, 0.6667, 0.1899], ["N", 0.8333, 0.1667, 0.1899], ["Ga", 0.0, 0.5, 0.234], ["Ga", 0.1667, 0.8333, 0.234], ["Ga", 0.0, 0.0, 0.234], ["Ga", 0.1667, 0.3333, 0.234], ["Ga", 0.3333, 0.6667, 0.234], ["Ga", 0.3333, 0.1667, 0.234], ["Ga", 0.5, 0.5, 0.234], ["Ga", 0.6667, 0.8333, 0.234], ["Ga", 0.5, 0.0, 0.234], ["Ga", 0.6667, 0.3333, 0.234], ["Ga", 0.8333, 0.6667, 0.234], ["Ga", 0.8333, 0.1667, 0.234], ["N", 0.1667, 0.6667, 0.2484], ["N", 0.3333, 1.0, 0.2484], ["N", 0.1667, 0.1667, 0.2484], ["N", 0.3333, 0.5, 0.2484], ["N", 0.5, 0.8333, 0.2484], ["N", 0.5, 0.3333, 0.2484], ["N", 0.6667, 0.6667, 0.2484], ["N", 0.8333, 1.0, 0.2484], ["N", 0.6667, 0.1667, 0.2484], ["N", 0.8333, 0.5, 0.2484], ["N", 0.0, 0.8333, 0.2484], ["N", 1.0, 0.3333, 0.2484], ["H", 0.3333, 1.0, 0.2714], ["H", 0.1667, 0.1667, 0.2714], ["H", 0.3333, 0.5, 0.2714], ["H", 0.5, 0.8333, 0.2714], ["H", 0.6667, 0.6667, 0.2714], ["H", 0.6667, 0.1667, 0.2714], ["H", 0.8333, 0.5, 0.2714], ["H", 0.0, 0.8333, 0.2714], ["H", 1.0, 0.3333, 0.2714], ["O", 0.5429, 0.0632, 0.8084], ["O", 0.2865, 0.3243, 0.8059], ["Be", 0.1716, 0.1902, 0.6771], ["O", 0.0513, 0.1319, 0.8677], ["O", 0.4346, 0.1225, 0.908], ["Be", 0.2964, 0.6981, 0.7979], ["Be", 0.963, 0.0203, 0.7802], ["Al", 0.3345, 0.4148, 0.938], ["Be", 0.487, 0.9079, 0.824], ["O", 0.9402, 0.8383, 0.8737], ["Be", 0.5417, 0.8761, 0.9486], ["Be", 0.186, 0.8186, 0.836], ["Be", 0.7102, 0.2998, 0.7355], ["Al", 0.2105, 0.1482, 0.7938], ["Be", 0.6352, 0.5991, 0.6825], ["O", 0.3248, 0.0886, 0.7825], ["O", 0.2364, 0.5583, 0.8145], ["Be", 0.8037, 0.8755, 0.941], ["O", 0.2272, 0.9625, 0.8585], ["O", 0.6512, 0.6697, 0.7135], ["Al", 0.5723, 0.7021, 0.9042], ["O", 0.4775, 0.9885, 0.6742], ["Be", 0.3268, 0.564, 0.8429], ["O", 0.2395, 0.4109, 0.8676], ["Be", 0.5227, 0.8704, 0.6833], ["O", 0.1662, 0.4277, 0.76], ["Be", 0.5745, 0.0159, 0.7391], ["Al", 0.0628, 0.617, 0.9371], ["O", 0.8097, 0.16, 0.8678], ["O", 0.1944, 0.607, 0.9132], ["Al", 0.6202, 0.7279, 0.8325], ["O", 0.9375, 0.8612, 0.7709], ["O", 0.4641, 0.5689, 0.8314], ["O", 0.9215, 0.3029, 0.7274], ["Be", 0.0208, 0.8582, 0.8005], ["O", 0.6624, 0.1513, 0.7183], ["Be", 0.3789, 0.8138, 0.7413], ["Be", 0.2943, 0.1393, 0.9253], ["Be", 0.9158, 0.1167, 0.8845], ["Be", 0.5154, 0.7181, 0.7762], ["O", 0.5139, 0.8223, 0.9132], ["Be", 0.1108, 0.2792, 0.8533], ["O", 0.3096, 0.1872, 0.6726], ["Be", 0.2823, 0.9704, 0.893], ["Be", 0.8011, 0.1375, 0.7318], ["O", 0.3596, 0.7325, 0.6708], ["Be", 0.457, 0.8599, 0.8831], ["Be", 0.3143, 0.5434, 0.7501], ["Al", 0.5609, 0.2866, 0.8923], ["O", 0.8488, 0.0206, 0.8005], ["Be", 0.8099, 0.8368, 0.8906], ["O", 0.6301, 0.278, 0.8505], ["Al", 0.706, 0.5316, 0.7986], ["O", 0.366, 0.7046, 0.7661], ["Be", 0.0202, 0.3357, 0.9477], ["O", 0.736, 0.6996, 0.8092], ["O", 0.6947, 0.055, 0.7632], ["O", 0.7263, 0.5025, 0.9703], ["O", 0.3636, 0.1441, 0.9584], ["O", 0.6746, 0.8095, 0.7608], ["O", 0.9213, 0.4482, 0.6739], ["O", 0.488, 0.5344, 0.6691], ["Al", 0.5565, 0.5283, 0.739], ["O", 0.0211, 0.0593, 0.6733], ["O", 0.9574, 0.9184, 0.9576], ["O", 0.8266, 0.4866, 0.8137], ["O", 0.172, 0.8357, 0.6744], ["O", 0.4378, 0.3117, 0.8666], ["O", 0.6676, 0.774, 0.8697], ["O", 0.3216, 0.8391, 0.8132], ["Be", 0.9021, 0.0766, 0.6881], ["Be", 0.018, 0.8472, 0.7429], ["O", 0.9741, 0.4769, 0.7766], ["Be", 0.0223, 0.4079, 0.7515], ["Be", 0.3956, 0.9935, 0.7921], ["O", 0.6958, 0.2924, 0.7698], ["O", 0.4223, 0.9625, 0.7557], ["Be", 0.7054, 0.9419, 0.7834], ["O", 0.9342, 0.612, 0.9138], ["Al", 0.0845, 0.994, 0.8586], ["O", 0.0846, 0.0008, 0.8174], ["O", 0.3788, 0.7393, 0.9595], ["O", 0.1805, 0.3722, 0.958], ["O", 0.9093, 0.1826, 0.9628], ["Be", 0.1248, 0.7977, 0.7098], ["O", 0.1113, 0.7794, 0.9572], ["Be", 0.3414, 0.7487, 0.9259], ["O", 0.6541, 0.8597, 0.6739], ["Be", 0.0745, 0.8932, 0.9415], ["O", 0.9695, 0.7099, 0.7258], ["O", 0.1733, 0.9851, 0.9162], ["O", 0.4077, 0.5461, 0.9093], ["O", 0.2933, 0.2738, 0.9143], ["O", 0.4439, 0.1573, 0.7159], ["Be", 0.6689, 0.1531, 0.7858], ["O", 0.2583, 0.7611, 0.7164], ["O", 0.4369, 0.3906, 0.716], ["O", 0.3196, 0.8511, 0.8996], ["O", 0.7542, 0.439, 0.7191], ["Al", 0.9547, 0.6856, 0.8772], ["O", 0.7562, 0.5805, 0.67], ["O", 0.9598, 0.263, 0.9123], ["O", 0.8284, 0.0163, 0.7185], ["O", 0.5211, 0.0116, 0.9569], ["Be", 0.7655, 0.4283, 0.846], ["O", 0.0044, 0.469, 0.9599], ["Be", 0.5144, 0.3155, 0.8385], ["O", 0.7929, 0.2246, 0.8115], ["O", 0.5452, 0.4016, 0.8098], ["O", 0.5286, 0.868, 0.7202], ["Be", 0.313, 0.8481, 0.6825], ["Be", 0.7695, 0.4454, 0.6838], ["O", 0.6797, 0.8773, 0.9607], ["Be", 0.8938, 0.1231, 0.9316], ["Be", 0.7796, 0.4805, 0.9047], ["Al", 0.1701, 0.3895, 0.7978], ["Al", 0.3315, 0.0507, 0.7435], ["Be", 0.9852, 0.5883, 0.7997], ["Be", 0.6189, 0.487, 0.9461], ["Be", 0.832, 0.5818, 0.7334], ["Be", 0.4172, 0.2604, 0.6988], ["Be", 0.7717, 0.7526, 0.7744], ["Be", 0.9147, 0.3222, 0.6918], ["O", 0.344, 0.677, 0.8678], ["O", 0.8714, 0.1861, 0.6733], ["Be", 0.298, 0.6562, 0.701], ["Be", 0.3575, 0.456, 0.6927], ["O", 0.5684, 0.8272, 0.8076], ["O", 0.3328, 0.5562, 0.7151], ["O", 0.6297, 0.2934, 0.6723], ["O", 0.7275, 0.5859, 0.7601], ["Be", 0.2836, 0.5461, 0.891], ["Be", 0.4367, 0.4559, 0.8064], ["Be", 0.8344, 0.2601, 0.895], ["O", 0.1651, 0.9372, 0.731], ["O", 0.204, 0.3448, 0.6744], ["Be", 0.5585, 0.15, 0.6929], ["O", 0.7338, 0.7402, 0.9204], ["Be", 0.2228, 0.7055, 0.8818], ["Be", 0.8955, 0.1665, 0.8142], ["O", 0.7423, 0.3192, 0.9027], ["O", 0.0414, 0.2811, 0.8233], ["O", 0.4626, 0.5487, 0.7697], ["O", 0.5377, 0.9608, 0.857], ["Be", 0.8261, 0.3655, 0.791], ["Al", 0.6637, 0.133, 0.8437], ["Be", 0.3331, 0.3439, 0.8824], ["O", 0.8535, 0.9969, 0.9103], ["Be", 0.4511, 0.0861, 0.942], ["O", 0.6214, 0.442, 0.9143], ["O", 0.4834, 0.4767, 0.9604], ["O", 0.7961, 0.5373, 0.8683], ["Al", 0.6805, 0.8436, 0.7179], ["O", 0.1057, 0.6961, 0.8612], ["O", 0.056, 0.7456, 0.8072], ["O", 0.0921, 0.1406, 0.7681]]}, "definitions": "The barrier for holes is the channel's valence edge less the insulator's, and that for electrons is the insulator's conduction edge less the channel's. By our own rule, the glass's valence edge passes over one filled level for every 20 anions, which in oxides usually puts it 0.2 to 0.7 eV under the highest, and with nitrogen can put it further. Its conduction edge passes over up to as many empty levels that are spread over fewer than ten atoms.", "run_times": ["r²SCAN and HSE06 on the channel's crystal (4 atoms): 11 s on 16 vCPUs (Intel Xeon).", "melt, quench and vibrations of the glass with PET-MAD, 6 runs (147 atoms): 2,526 to 6,368 s each on 4 vCPUs (AMD EPYC).", "r²SCAN relaxation of the glass in the DFT code, 6 runs (147 atoms): 114 to 233 s each on 16 vCPUs (AMD EPYC).", "levels of the glass in the DFT code, once with HSE06 and twice with dielectric-dependent PBE0, 6 runs (147 atoms): 139 to 283 s each on 16 vCPUs (AMD EPYC, Intel Xeon).", "melt and quench of the insulator on the channel with PET-MAD, 10 runs (324 atoms): 936 to 5,584 s each on 16 vCPUs (AMD EPYC, Intel Xeon).", "r²SCAN relaxation of the stack in the DFT code, 10 runs (414 atoms): 238 to 607 s each on 16 vCPUs (AMD EPYC, Intel Xeon)."]}